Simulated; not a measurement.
{"formula": "MgNi2", "space_group": "P6_3/mmc", "property": "magnetic ordering temperature, exchange couplings and magnons", "method": {"name": "r²SCAN linear response, with a classical Monte Carlo", "program": "The DFT code and UppASD 6.0.2"}, "notes": ["The spins are turned slightly, with all the electrons free to relax, and the energy is mapped on E = −Σ J e·e over pairs of unit vectors, so a positive J favours parallel spins.", "The model leaves out anisotropy, which can hold a collinear order against a small gain.", "The Curie–Weiss temperature is much rougher than an ordering temperature, and can have the wrong sign where couplings compete.", "A coupling's neighbours are the number of such pairs that an atom of its first site has, on average.", "An element's sites are numbered as they come in the structure."], "caution": "Some of these results are doubtful; see the notes after them.", "values": {"curie_temperature_K": null, "mean_field_temperature_K": null, "curie_weiss_temperature_K": 146, "model_keeps_the_order": false, "magnon_bandwidth_meV": null, "mean_spins_with_what_they_induce_μB": {"Ni1": 0.23, "Ni2": 0.33, "Ni3": 0.25}, "chief_couplings": [{"pair": "Ni3–Ni3", "distance_Å": 2.34, "neighbours": 2, "J_meV": 5.78}, {"pair": "Ni3–Ni3", "distance_Å": 2.41, "neighbours": 2, "J_meV": 2.14}, {"pair": "Ni2–Ni2", "distance_Å": 2.38, "neighbours": 4, "J_meV": 7.44}, {"pair": "Ni2–Ni2", "distance_Å": 4.12, "neighbours": 4, "J_meV": 1.32}, {"pair": "Ni1–Ni2", "distance_Å": 2.39, "neighbours": 3, "J_meV": 4.11}, {"pair": "Ni1–Ni2", "distance_Å": 4.13, "neighbours": 6, "J_meV": 1.19}, {"pair": "Ni1–Ni3", "distance_Å": 2.4, "neighbours": 3, "J_meV": 3.71}, {"pair": "Ni1–Ni1", "distance_Å": 3.9, "neighbours": 1, "J_meV": -0.23}, {"pair": "Ni1–Ni1", "distance_Å": 4.79, "neighbours": 3, "J_meV": -1.48}]}, "structure": {"cell": {"a": 4.758, "c": 15.648}, "sites": [["Mg", "4e", 0, 0, 0.093], ["Mg", "4f", "1/3", "2/3", 0.1558], ["Ni", "4f", "1/3", "2/3", 0.6254], ["Ni", "6g", 0.5, 0, 0], ["Ni", "6h", 0.8358, 0.6716, 0.25]], "relaxed_in": "r²SCAN", "starting_structure": "a measured one from the Crystallography Open Database"}, "ground_state": {"method": "r²SCAN", "program": "dft", "energy_above_hull_meV_per_atom": 0, "magnetic_order": "ferromagnetic", "kind_of_order_is_decided_in_this_method": false}, "notes_on_the_results": {"notes": ["In this calculation it is a metal.", "All of one atom's couplings add up to: Ni1 +29.5, Ni2 +47.7, Ni3 +27.7 meV. The model fades them out between 12 and 24 Å, and each sum is of the faded ones, though the chief couplings are given whole.", "Cooled in UppASD, the model ends in a spiral with a period of about 42 Å, 0.11 meV per spin below this order. That gain is 0.6% of the cooled state's energy. In that state the Ni1–Ni3 pairs at 7.19 Å that are parallel in this order have a mean cosine of +0.62, and the Ni1–Ni2 pairs at 12.87 Å that are parallel in this order have a mean cosine of +0.08.", "In a classical Monte Carlo (UppASD) the cooled state orders at 96 K, against 157 K in mean field. Since that state isn't the collinear order that was calculated, neither of its temperatures is given as a value. Moments this small change their size as they turn, which the model leaves out, so the temperatures may be wrong by a factor of two or more.", "The response is on a k-mesh of 484 points, with a smearing of 0.1 eV.", "A metal's distant couplings converge slowly. In our test on 142 metals of up to 16 atoms, by the force theorem, a k-mesh 1.5 times as fine, with the couplings faded out by 36 Å, changed the mean-field temperature by a median 1%. It changed those stiffnesses and magnon speeds that we would give as values by a median 3%, and one in ten by over 14%, and it reversed the order's stability against small turns in 9 of the metals.", "The remaining notes are on the crystal's structure and ground state.", "The magnetic order is undecided, since the lowest states are too close to rank with confidence. DFT often gives a metal weak moments that the real one lacks, so this one's may not be real."]}, "run_times": {"this_property": ["r²SCAN single point (24 atoms, 72 k-points, spin-polarised, light settings): 38 s on 4 vCPUs (AMD EPYC).", "r²SCAN single point with exchange couplings (24 atoms, 484 k-points, spin-polarised): 44 min on 16 vCPUs (Intel Xeon).", "UppASD, classical Heisenberg Monte Carlo temperature scan with the model's ground state (16 spins and 24,058 couplings per cell, supercells of some thousands of spins): 45 min on 4 vCPUs (AMD EPYC).", "Together these used 15 vCPU-hours."]}}